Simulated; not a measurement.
{"material": "amorphous Al₀.₅Si₀.₅O₀.₇N₀.₇ on GaN", "family": "amorphous insulators on GaN and silicon carbide", "design": {"channel": "GaN", "host": "Al", "guest": "Si", "share": 0.5, "nitrogen": 0.5}, "what": "one cell of amorphous Al₀.₅Si₀.₅O₀.₇N₀.₇", "formula": "Al26N36O37Si26", "method": "Quenched from the melt with the learned potential PET-MAD, which also gave the vibrations, and relaxed with its cell in r²SCAN (our DFT code). The gap with vibrations is from one snapshot, so its difference from the gap at rest is noisy. A gap is at Γ. It passes over one filled level for every 20 anions, and up to as many empty ones that are spread over fewer than ten atoms. The optical permittivity is from r²SCAN in VASP.", "check_against_measurements": {"summary": "Barriers for holes were compared with 18 photoemission values from three groups, mostly of simple oxides on GaN. A change of insulator within one group's values was 0.63 eV off, against 1.03 eV for predicting no change, but among the metal oxides alone it was hardly better than predicting no change. Barriers for electrons failed the same check (1.6 eV off, no better than no change), and oxynitrides, the interface's own dipole and the other properties are unchecked.", "properties": {"barrier for holes": {"bar": "missed, with an error in a change of 0.63 eV, where 0.5 was allowed and predicting no change gives 1.03", "least_change_taken_as_resolved": "0.65 eV"}}, "failed": {"barrier for electrons": "an error in a change of 1.63 eV, against a bar of 0.50 and 1.60 for predicting no change"}}, "known_limit": "Against 12 measured cases on GaN and SiC, ten of this method's conduction edges were within about 0.8 eV, as often high as low. MgO's was about 3 eV too low, and that of an oxide of Al and Ti 1.5 eV too high. So a change in the barrier for electrons between insulators was no better than predicting none.", "caveats": ["By our own rule, a cell is partly crystallised if its cations' strongest Bragg peak is over half a perfect crystal's. Glassy ones have 0.15 to 0.4 of it, and some lie between.", "The hybrid's gaps of these glasses can miss those of real films by about 2 eV either way. Silica's is 9.9 eV against a measured 8.9 (Afanas'ev and Stesmans, 2000), and MgO's barriers on GaN are 2.3 eV for holes and 0.1 for electrons, against a measured 1.2 and 2.8 (Supardan and colleagues, 2019)."], "quench_ps": 14.1, "partly_crystallised": false, "density_g_cm3": 2.536, "optical_permittivity_zz": 2.972, "gap_ev": {"r2scan": 3.606, "hse06": 4.49, "dielectric_dependent_pbe0": 5.99, "dielectric_dependent_pbe0_with_vibrations": 5.785}, "cations": {"Al": {"anions_around": 4.077, "median_bond_angstrom": 1.847}, "Si": {"anions_around": 4.0, "median_bond_angstrom": 1.693}}, "largest_force_left_ev_angstrom": 0.036, "structure_from_learned_potential": {"lattice_angstrom": [[11.854, 0.0, 0.0], [0.0, 11.854, 0.0], [0.0, 0.0, 11.854]], "sites_fractional": [["Al", 0.8646, 0.3067, 0.8653], ["N", 0.3425, 0.5865, 0.1587], ["O", 0.9759, 0.4619, 0.5999], ["N", 0.3294, 0.9584, 0.6815], ["Al", 0.6879, 0.9954, 0.271], ["N", 0.1429, 0.0883, 0.5457], ["N", 0.5822, 0.988, 0.6152], ["Al", 0.3076, 0.4706, 0.2397], ["Si", 0.9681, 0.4204, 0.7286], ["Si", 0.6452, 0.1594, 0.8385], ["Si", 0.7414, 0.7437, 0.8264], ["O", 0.2089, 0.6858, 0.725], ["O", 0.329, 0.3975, 0.79], ["Al", 0.1998, 0.0909, 0.9323], ["N", 0.2487, 0.3197, 0.1997], ["Si", 0.3267, 0.8982, 0.014], ["O", 0.6567, 0.0236, 0.829], ["N", 0.6539, 0.1388, 0.2806], ["O", 0.5173, 0.1052, 0.0853], ["O", 0.0706, 0.7372, 0.8813], ["N", 0.942, 0.1064, 0.3182], ["Al", 0.0901, 0.1918, 0.7083], ["N", 0.2795, 0.4883, 0.6016], ["Si", 0.6251, 0.9262, 0.7366], ["N", 0.4297, 0.291, 0.6253], ["Al", 0.4516, 0.9121, 0.5996], ["O", 0.7398, 0.6986, 0.3393], ["N", 0.2085, 0.462, 0.3592], ["Si", 0.5689, 0.192, 0.1813], ["N", 0.756, 0.2113, 0.9122], ["Al", 0.6882, 0.4893, 0.7696], ["Si", 0.8997, 0.0475, 0.1924], ["O", 0.7703, 0.1314, 0.5037], ["Al", 0.6493, 0.1174, 0.5792], ["Al", 0.1245, 0.7422, 0.6099], ["N", 0.0173, 0.9703, 0.1607], ["Si", 0.1139, 0.4932, 0.9375], ["Al", 0.984, 0.6519, 0.7864], ["O", 0.3903, 0.8387, 0.1151], ["N", 0.011, 0.3567, 0.2221], ["Al", 0.716, 0.212, 0.3966], ["Si", 0.1389, 0.3542, 0.2974], ["Al", 0.4407, 0.7057, 0.1531], ["O", 0.4713, 0.6606, 0.9913], ["O", 0.4717, 0.411, 0.4374], ["Al", 0.0069, 0.2727, 0.0785], ["O", 0.0194, 0.5585, 0.0322], ["Al", 0.8099, 0.4727, 0.3599], ["N", 0.8956, 0.5783, 0.4343], ["Si", 0.222, 0.2755, 0.0575], ["O", 0.7341, 0.8406, 0.7282], ["O", 0.5754, 0.4012, 0.8182], ["N", 0.3037, 0.8145, 0.8904], ["N", 0.5051, 0.7069, 0.2992], ["Si", 0.9914, 0.5849, 0.5352], ["O", 0.8775, 0.1698, 0.1138], ["Si", 0.2334, 0.5462, 0.474], ["O", 0.1032, 0.7628, 0.1175], ["Al", 0.3182, 0.192, 0.2784], ["N", 0.0417, 0.5103, 0.8114], ["N", 0.213, 0.9754, 0.0377], ["N", 0.1229, 0.6311, 0.5046], ["Al", 0.5447, 0.6045, 0.6625], ["N", 0.2061, 0.0769, 0.2689], ["Al", 0.013, 0.7082, 0.0187], ["N", 0.1526, 0.0756, 0.7819], ["Si", 0.1442, 0.0402, 0.1432], ["Al", 0.0878, 0.0839, 0.3743], ["N", 0.4025, 0.9924, 0.9248], ["O", 0.9802, 0.684, 0.6427], ["Si", 0.5786, 0.4875, 0.4807], ["O", 0.8212, 0.3227, 0.3695], ["N", 0.7866, 0.9659, 0.1615], ["N", 0.9586, 0.7778, 0.3035], ["O", 0.1993, 0.2789, 0.6299], ["N", 0.2366, 0.5798, 0.9119], ["O", 0.8568, 0.5467, 0.229], ["N", 0.5146, 0.2007, 0.8777], ["O", 0.6553, 0.21, 0.7036], ["N", 0.5067, 0.8419, 0.7697], ["O", 0.6482, 0.7726, 0.1514], ["Si", 0.4492, 0.2802, 0.4835], ["Si", 0.382, 0.9111, 0.8078], ["N", 0.9811, 0.2829, 0.7619], ["Si", 0.209, 0.7161, 0.8625], ["Si", 0.4434, 0.7027, 0.4245], ["Si", 0.3125, 0.362, 0.6571], ["O", 0.6599, 0.2779, 0.1131], ["N", 0.1, 0.2569, 0.4035], ["O", 0.7024, 0.8037, 0.9412], ["Si", 0.2018, 0.2127, 0.501], ["Si", 0.0008, 0.8285, 0.1821], ["O", 0.8989, 0.7811, 0.0772], ["O", 0.4121, 0.4183, 0.0029], ["O", 0.4557, 0.2379, 0.2412], ["O", 0.6312, 0.8898, 0.3471], ["N", 0.3162, 0.2019, 0.9776], ["O", 0.4277, 0.6171, 0.7536], ["N", 0.8791, 0.3572, 0.0222], ["O", 0.8264, 0.431, 0.7776], ["O", 0.5789, 0.2249, 0.4835], ["Al", 0.9511, 0.257, 0.3365], ["Al", 0.4452, 0.3411, 0.8887], ["O", 0.5317, 0.622, 0.5112], ["N", 0.1158, 0.1651, 0.0626], ["Si", 0.4395, 0.1235, 0.9707], ["N", 0.6445, 0.6395, 0.7846], ["Al", 0.2915, 0.5514, 0.7473], ["O", 0.4268, 0.8126, 0.5002], ["Al", 0.5644, 0.3302, 0.6844], ["Al", 0.7569, 0.8379, 0.0759], ["Si", 0.7772, 0.2505, 0.0488], ["Al", 0.5095, 0.7037, 0.8564], ["N", 0.329, 0.2211, 0.4337], ["N", 0.1305, 0.3691, 0.9986], ["O", 0.3311, 0.6289, 0.4239], ["O", 0.668, 0.4791, 0.3841], ["O", 0.1199, 0.883, 0.6328], ["Al", 0.3649, 0.5532, 0.0136], ["N", 0.6166, 0.4651, 0.6199], ["Si", 0.6337, 0.7671, 0.287], ["O", 0.8592, 0.6808, 0.8489], ["Si", 0.8741, 0.6732, 0.3266], ["Al", 0.9365, 0.4691, 0.1291], ["Si", 0.1897, 0.9976, 0.6615]]}, "structure_after_r2scan": {"lattice_angstrom": [[11.725, -0.095, -0.281], [-0.095, 12.007, 0.102], [-0.281, 0.102, 11.764]], "sites_fractional": [["Al", 0.8642, 0.3046, 0.863], ["N", 0.358, 0.5829, 0.163], ["O", 0.9764, 0.459, 0.5966], ["N", 0.3285, 0.9587, 0.6817], ["Al", 0.695, 0.9966, 0.2763], ["N", 0.1439, 0.086, 0.5404], ["N", 0.5835, 0.9885, 0.6195], ["Al", 0.3122, 0.472, 0.2452], ["Si", 0.9694, 0.4185, 0.7267], ["Si", 0.6413, 0.1569, 0.8421], ["Si", 0.7444, 0.7414, 0.83], ["O", 0.2126, 0.685, 0.7241], ["O", 0.3316, 0.3978, 0.7914], ["Al", 0.1991, 0.0922, 0.9312], ["N", 0.2505, 0.3211, 0.2022], ["Si", 0.322, 0.9005, 0.0156], ["O", 0.6554, 0.0226, 0.8396], ["N", 0.6573, 0.1362, 0.2867], ["O", 0.5189, 0.1036, 0.0876], ["O", 0.0728, 0.734, 0.8734], ["N", 0.9389, 0.1024, 0.3177], ["Al", 0.0888, 0.1937, 0.7087], ["N", 0.2806, 0.4908, 0.602], ["Si", 0.6266, 0.9279, 0.7441], ["N", 0.4289, 0.2946, 0.6271], ["Al", 0.4509, 0.9089, 0.6072], ["O", 0.7425, 0.6945, 0.3253], ["N", 0.2077, 0.4634, 0.3581], ["Si", 0.5704, 0.1896, 0.1844], ["N", 0.7559, 0.2104, 0.9128], ["Al", 0.6917, 0.4885, 0.7696], ["Si", 0.8977, 0.046, 0.1886], ["O", 0.7728, 0.1387, 0.5161], ["Al", 0.649, 0.1184, 0.5839], ["Al", 0.1241, 0.7424, 0.6073], ["N", 0.0132, 0.9703, 0.1555], ["Si", 0.1141, 0.4972, 0.94], ["Al", 0.9832, 0.6494, 0.7807], ["O", 0.3866, 0.8372, 0.1173], ["N", 0.0099, 0.3555, 0.2182], ["Al", 0.7165, 0.2142, 0.4032], ["Si", 0.1401, 0.3537, 0.2965], ["Al", 0.4503, 0.7097, 0.1527], ["O", 0.4759, 0.6627, 0.9938], ["O", 0.468, 0.4124, 0.4348], ["Al", 0.0075, 0.2748, 0.0766], ["O", 0.0168, 0.5609, 0.0278], ["Al", 0.8073, 0.469, 0.3528], ["N", 0.896, 0.5738, 0.4258], ["Si", 0.2226, 0.2764, 0.0572], ["O", 0.7396, 0.8469, 0.7416], ["O", 0.5824, 0.4002, 0.8231], ["N", 0.2995, 0.8184, 0.892], ["N", 0.505, 0.7152, 0.3066], ["Si", 0.9912, 0.5818, 0.5318], ["O", 0.8778, 0.1707, 0.1133], ["Si", 0.2314, 0.5492, 0.4721], ["O", 0.0914, 0.7669, 0.0986], ["Al", 0.3181, 0.1917, 0.2796], ["N", 0.041, 0.5112, 0.8096], ["N", 0.2115, 0.9793, 0.0393], ["N", 0.122, 0.6314, 0.5038], ["Al", 0.5428, 0.6009, 0.6642], ["N", 0.2044, 0.0781, 0.2693], ["Al", 0.9916, 0.7106, 0.0008], ["N", 0.1521, 0.075, 0.7779], ["Si", 0.1415, 0.0416, 0.1409], ["Al", 0.0882, 0.0822, 0.3736], ["N", 0.3986, 0.9949, 0.9269], ["O", 0.9755, 0.6802, 0.6362], ["Si", 0.5785, 0.488, 0.4811], ["O", 0.8215, 0.321, 0.3655], ["N", 0.7791, 0.9674, 0.1579], ["N", 0.9638, 0.7705, 0.2924], ["O", 0.1984, 0.2787, 0.6284], ["N", 0.2406, 0.579, 0.9141], ["O", 0.8537, 0.5424, 0.2198], ["N", 0.5121, 0.2006, 0.878], ["O", 0.6521, 0.2078, 0.7075], ["N", 0.5065, 0.844, 0.7741], ["O", 0.6288, 0.7823, 0.1522], ["Si", 0.4486, 0.2831, 0.4858], ["Si", 0.381, 0.9113, 0.8114], ["N", 0.9816, 0.2828, 0.7623], ["Si", 0.2112, 0.7136, 0.8628], ["Si", 0.4427, 0.705, 0.428], ["Si", 0.3131, 0.365, 0.657], ["O", 0.6615, 0.2758, 0.1151], ["N", 0.1, 0.2555, 0.4002], ["O", 0.6855, 0.7849, 0.9424], ["Si", 0.2023, 0.2112, 0.5009], ["Si", 0.9967, 0.8278, 0.1705], ["O", 0.8848, 0.7856, 0.0695], ["O", 0.4236, 0.4189, 0.0049], ["O", 0.4573, 0.2331, 0.2413], ["O", 0.6498, 0.8886, 0.3565], ["N", 0.3157, 0.2038, 0.9796], ["O", 0.4334, 0.6175, 0.7583], ["N", 0.8769, 0.3588, 0.019], ["O", 0.8283, 0.4289, 0.7733], ["O", 0.578, 0.228, 0.486], ["Al", 0.9489, 0.2532, 0.3303], ["Al", 0.4507, 0.3422, 0.8918], ["O", 0.5326, 0.6195, 0.512], ["N", 0.1138, 0.1671, 0.0587], ["Si", 0.4371, 0.1246, 0.9716], ["N", 0.653, 0.6374, 0.7811], ["Al", 0.2947, 0.5521, 0.7496], ["O", 0.4285, 0.8081, 0.5092], ["Al", 0.5666, 0.3295, 0.6895], ["Al", 0.7424, 0.8394, 0.0767], ["Si", 0.7764, 0.2521, 0.0485], ["Al", 0.5231, 0.7074, 0.8629], ["N", 0.3281, 0.2217, 0.4348], ["N", 0.1302, 0.3722, 0.9995], ["O", 0.3283, 0.6321, 0.4222], ["O", 0.6672, 0.4774, 0.3866], ["O", 0.1167, 0.8813, 0.6305], ["Al", 0.3752, 0.5504, 0.0178], ["N", 0.617, 0.464, 0.6225], ["Si", 0.6346, 0.7715, 0.2917], ["O", 0.8695, 0.6882, 0.8617], ["Si", 0.8769, 0.6676, 0.3153], ["Al", 0.9364, 0.4688, 0.1238], ["Si", 0.1872, 0.997, 0.6593]]}, "run_times": ["r²SCAN and HSE06 on the channel's crystal in our DFT code (4 atoms): 11 s on 16 vCPUs (Intel Xeon).", "melt, quench and vibrations of the glass with PET-MAD, 6 runs (125 atoms): 3,149 to 3,242 s each on 4 vCPUs (AMD EPYC).", "r²SCAN relaxation of the glass in our DFT code, 6 runs (125 atoms): 119 to 479 s each on 16 vCPUs (AMD EPYC).", "levels of the glass in our DFT code, once with HSE06 and twice with dielectric-dependent PBE0, 6 runs (125 atoms): 176 to 347 s each on 16 vCPUs (AMD EPYC, Intel Xeon).", "melt and quench of the insulator on the channel with PET-MAD, 10 runs (314 atoms): 801 to 1,731 s each on 16 vCPUs (AMD EPYC, Intel Xeon).", "r²SCAN relaxation of the stack in our DFT code, 10 runs (404 atoms): 348 to 858 s each on 16 vCPUs (AMD EPYC)."]}